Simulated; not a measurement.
{"series": "Mg adatoms at a close-packed step of metals' fcc (100) faces", "what_changes": "the substrate's metal", "about": "These values are gathered from the members' own records, and the series may have further members that aren't given here. A pair of members is compared in the methods that have both. The methods disagree on it if two put it in opposite orders, each by more than any stated margin, and it's otherwise too close to tell if one is within that margin. Signs are counted likewise. A percentage is null where the mean size is within the margin. Agreement between methods doesn't show that they're right.", "quantities": [{"quantity": "barrier for hopping along the step's foot, in eV", "methods_and_checks": ["Plane-wave PAW in the DFT code. Sites and paths were searched on a learned potential that was corrected to each member's first method, and were converged in every semilocal one, while any hybrid's values are single points. The steps lie only four to six rows apart, and wider terraces weren't tried. That, the slab's thinness and its k-mesh can each move a small value by a large part of itself. A barrier for hopping is the highest saddle on the lowest route that was found from the adatom's lowest site to a copy of it, less that site's energy. Against 5 measured barriers along steps, r²SCAN+rVV10's median error is 35% (0.27 eV), and against 10 measured Ehrlich–Schwoebel barriers it is 0.15 eV (120% of their mean size), with 0.68 eV the worst. PBEsol's are 39% and 136%, and RPBE's 30% and 98%. Always guessing the median measured value would err by 18% and 0.05 eV (44%), so both miss our marks. It was noticed afterwards that one measured descent probably counts from a trap at the step's brink. Counted so, r²SCAN+rVV10's median error falls to 0.10 eV (85%), which still misses. Real steps have kinks, at which descent can be easier."], "members": [{"member": "Al(100)", "r²SCAN+rVV10": 0.22, "PBEsol": 0.193, "RPBE": 0.187}, {"member": "fcc Co(100)", "note": "Its own record lists a doubt.", "RPBE": 0.157, "r²SCAN+rVV10": 0.203}, {"member": "Ni(100)", "RPBE": 0.195, "r²SCAN+rVV10": 0.249}, {"member": "Cu(100)", "r²SCAN+rVV10": 0.205, "PBEsol": 0.199, "RPBE": 0.183}, {"member": "Rh(100)", "note": "Its own record lists a doubt.", "PBEsol": 0.347, "r²SCAN+rVV10": 0.37, "RPBE": 0.331}, {"member": "Pd(100)", "note": "Its own record lists a doubt.", "PBEsol": 0.386, "r²SCAN+rVV10": 0.408, "RPBE": 0.379}, {"member": "Ag(100)", "r²SCAN+rVV10": 0.258, "PBEsol": 0.276, "RPBE": 0.232}, {"member": "Ir(100)", "r²SCAN+rVV10": 0.438, "PBEsol": 0.415, "RPBE": 0.399}, {"member": "Pt(100)", "note": "Its own record lists a doubt.", "r²SCAN+rVV10": 0.467, "PBEsol": 0.454, "RPBE": 0.432}, {"member": "Au(100)", "r²SCAN+rVV10": 0.437, "PBEsol": 0.443, "RPBE": 0.392}], "agreement": {"margin": 0.02, "RPBE against r²SCAN+rVV10": {"on_each_member's_sign": {"agree": 10, "disagree": 0}, "on_each_pair's_order": {"agree": 36, "disagree": 0, "too_close_to_tell": 9}, "mean_difference": -0.0368, "mean_absolute_difference_as_percent_of_the_mean_size": 11.3, "mean_absolute_difference_in_changes_between_members_as_percent_of_their_mean_size": 9.3}, "PBEsol against r²SCAN+rVV10": {"on_each_member's_sign": {"agree": 8, "disagree": 0}, "on_each_pair's_order": {"agree": 25, "disagree": 0, "too_close_to_tell": 3}, "mean_difference": -0.0112, "mean_absolute_difference_as_percent_of_the_mean_size": 4.9, "mean_absolute_difference_in_changes_between_members_as_percent_of_their_mean_size": 14.9}}}, {"quantity": "Ehrlich–Schwoebel barrier, by a hop, in eV", "methods_and_checks": ["Plane-wave PAW in the DFT code. Sites and paths were searched on a learned potential that was corrected to each member's first method, and were converged in every semilocal one, while any hybrid's values are single points. The steps lie only four to six rows apart, and wider terraces weren't tried. That, the slab's thinness and its k-mesh can each move a small value by a large part of itself. An Ehrlich–Schwoebel barrier is the descent's saddle less that of the terrace's hop. Against 5 measured barriers along steps, r²SCAN+rVV10's median error is 35% (0.27 eV), and against 10 measured Ehrlich–Schwoebel barriers it is 0.15 eV (120% of their mean size), with 0.68 eV the worst. PBEsol's are 39% and 136%, and RPBE's 30% and 98%. Always guessing the median measured value would err by 18% and 0.05 eV (44%), so both miss our marks. It was noticed afterwards that one measured descent probably counts from a trap at the step's brink. Counted so, r²SCAN+rVV10's median error falls to 0.10 eV (85%), which still misses. Real steps have kinks, at which descent can be easier."], "members": [{"member": "Al(100)", "r²SCAN+rVV10": 0.15, "PBEsol": 0.167, "RPBE": 0.095}, {"member": "Ni(100)", "RPBE": 0.331, "r²SCAN+rVV10": 0.631}, {"member": "Cu(100)", "r²SCAN+rVV10": 0.389, "PBEsol": 0.382, "RPBE": 0.282}, {"member": "Rh(100)", "note": "Its own record lists a doubt.", "PBEsol": 0.476, "r²SCAN+rVV10": 0.525, "RPBE": 0.407}, {"member": "Pd(100)", "note": "Its own record lists a doubt.", "PBEsol": 0.371, "r²SCAN+rVV10": 0.43, "RPBE": 0.33}, {"member": "Ag(100)", "r²SCAN+rVV10": 0.294, "PBEsol": 0.302, "RPBE": 0.186}, {"member": "Ir(100)", "r²SCAN+rVV10": 0.461, "PBEsol": 0.418, "RPBE": 0.359}, {"member": "Pt(100)", "note": "Its own record lists a doubt.", "r²SCAN+rVV10": 0.293, "PBEsol": 0.285, "RPBE": 0.222}, {"member": "Au(100)", "r²SCAN+rVV10": 0.284, "PBEsol": 0.285, "RPBE": 0.203}], "agreement": {"margin": 0.02, "RPBE against r²SCAN+rVV10": {"on_each_member's_sign": {"agree": 9, "disagree": 0}, "on_each_pair's_order": {"agree": 30, "disagree": 2, "too_close_to_tell": 4}, "mean_difference": -0.116, "mean_absolute_difference_as_percent_of_the_mean_size": 30.1, "mean_absolute_difference_in_changes_between_members_as_percent_of_their_mean_size": 37.9}, "PBEsol against r²SCAN+rVV10": {"on_each_member's_sign": {"agree": 8, "disagree": 0}, "on_each_pair's_order": {"agree": 24, "disagree": 0, "too_close_to_tell": 4}, "mean_difference": -0.0175, "mean_absolute_difference_as_percent_of_the_mean_size": 6.8, "mean_absolute_difference_in_changes_between_members_as_percent_of_their_mean_size": 23.7}}}, {"quantity": "Ehrlich–Schwoebel barrier, by exchange, in eV", "methods_and_checks": ["Plane-wave PAW in the DFT code. Sites and paths were searched on a learned potential that was corrected to each member's first method, and were converged in every semilocal one, while any hybrid's values are single points. The steps lie only four to six rows apart, and wider terraces weren't tried. That, the slab's thinness and its k-mesh can each move a small value by a large part of itself. An Ehrlich–Schwoebel barrier is the descent's saddle less that of the terrace's hop. Against 5 measured barriers along steps, r²SCAN+rVV10's median error is 35% (0.27 eV), and against 10 measured Ehrlich–Schwoebel barriers it is 0.15 eV (120% of their mean size), with 0.68 eV the worst. PBEsol's are 39% and 136%, and RPBE's 30% and 98%. Always guessing the median measured value would err by 18% and 0.05 eV (44%), so both miss our marks. It was noticed afterwards that one measured descent probably counts from a trap at the step's brink. Counted so, r²SCAN+rVV10's median error falls to 0.10 eV (85%), which still misses. Real steps have kinks, at which descent can be easier."], "members": [{"member": "Al(100)", "r²SCAN+rVV10": 0.077, "PBEsol": 0.059, "RPBE": 0.024}, {"member": "Ni(100)", "RPBE": 0.638, "r²SCAN+rVV10": 0.907}, {"member": "Cu(100)", "r²SCAN+rVV10": 0.481, "PBEsol": 0.479, "RPBE": 0.334}, {"member": "Pd(100)", "note": "Its own record lists a doubt.", "PBEsol": 0.268, "r²SCAN+rVV10": 0.249, "RPBE": 0.036}, {"member": "Ag(100)", "r²SCAN+rVV10": 0.145, "PBEsol": 0.148, "RPBE": 0.005}, {"member": "Pt(100)", "note": "Its own record lists a doubt.", "r²SCAN+rVV10": 0.473, "PBEsol": 0.592, "RPBE": 0.266}, {"member": "Au(100)", "r²SCAN+rVV10": -0.303, "PBEsol": -0.221, "RPBE": -0.465}], "agreement": {"margin": 0.02, "RPBE against r²SCAN+rVV10": {"on_each_member's_sign": {"agree": 6, "disagree": 0, "too_close_to_tell": 1}, "on_each_pair's_order": {"agree": 18, "disagree": 0, "too_close_to_tell": 3}, "mean_difference": -0.17, "mean_absolute_difference_as_percent_of_the_mean_size": 45.2, "mean_absolute_difference_in_changes_between_members_as_percent_of_their_mean_size": 17.9}, "PBEsol against r²SCAN+rVV10": {"on_each_member's_sign": {"agree": 6, "disagree": 0}, "on_each_pair's_order": {"agree": 14, "disagree": 0, "too_close_to_tell": 1}, "mean_difference": 0.0338, "mean_absolute_difference_as_percent_of_the_mean_size": 14.1, "mean_absolute_difference_in_changes_between_members_as_percent_of_their_mean_size": 18.3}}}, {"quantity": "energy at the step's foot, from the terrace, in eV", "methods_and_checks": ["Plane-wave PAW in the DFT code. Sites and paths were searched on a learned potential that was corrected to each member's first method, and were converged in every semilocal one, while any hybrid's values are single points. The steps lie only four to six rows apart, and wider terraces weren't tried. That, the slab's thinness and its k-mesh can each move a small value by a large part of itself. It is negative where the step's foot binds the adatom more strongly than the terrace does. It wasn't checked against measurements."], "members": [{"member": "Al(100)", "r²SCAN+rVV10": -0.291, "PBEsol": -0.291, "RPBE": -0.238}, {"member": "fcc Co(100)", "note": "Its own record lists a doubt.", "RPBE": -0.457, "r²SCAN+rVV10": -0.68}, {"member": "Ni(100)", "RPBE": -0.451, "r²SCAN+rVV10": -0.385}, {"member": "Cu(100)", "r²SCAN+rVV10": -0.48, "PBEsol": -0.469, "RPBE": -0.398}, {"member": "Rh(100)", "note": "Its own record lists a doubt.", "PBEsol": -0.432, "r²SCAN+rVV10": -0.417, "RPBE": -0.386}, {"member": "Pd(100)", "note": "Its own record lists a doubt.", "PBEsol": -0.459, "r²SCAN+rVV10": -0.417, "RPBE": -0.39}, {"member": "Ag(100)", "r²SCAN+rVV10": -0.363, "PBEsol": -0.376, "RPBE": -0.289}, {"member": "Ir(100)", "r²SCAN+rVV10": -0.312, "PBEsol": -0.327, "RPBE": -0.28}, {"member": "Pt(100)", "note": "Its own record lists a doubt.", "r²SCAN+rVV10": -0.332, "PBEsol": -0.326, "RPBE": -0.291}, {"member": "Au(100)", "r²SCAN+rVV10": -0.268, "PBEsol": -0.277, "RPBE": -0.224}], "agreement": {"margin": 0.02, "RPBE against r²SCAN+rVV10": {"on_each_member's_sign": {"agree": 10, "disagree": 0}, "on_each_pair's_order": {"agree": 34, "disagree": 3, "too_close_to_tell": 8}, "mean_difference": 0.0541, "mean_absolute_difference_as_percent_of_the_mean_size": 17.1, "mean_absolute_difference_in_changes_between_members_as_percent_of_their_mean_size": 56.0}, "PBEsol against r²SCAN+rVV10": {"on_each_member's_sign": {"agree": 8, "disagree": 0}, "on_each_pair's_order": {"agree": 24, "disagree": 0, "too_close_to_tell": 4}, "mean_difference": -0.00963, "mean_absolute_difference_as_percent_of_the_mean_size": 3.9, "mean_absolute_difference_in_changes_between_members_as_percent_of_their_mean_size": 21.3}}}, {"quantity": "adsorption energy at the step's foot, in eV", "methods_and_checks": ["Plane-wave PAW in the DFT code. Sites and paths were searched on a learned potential that was corrected to each member's first method, and were converged in every semilocal one, while any hybrid's values are single points. The steps lie only four to six rows apart, and wider terraces weren't tried. That, the slab's thinness and its k-mesh can each move a small value by a large part of itself. An adsorption energy is from the clean slab and the free atom, and is negative where the atom binds. Against 26 measured adsorption energies of metal atoms, nearly all on metals, r²SCAN+rVV10's median error is 26% (0.53 eV; always guessing the measured median gives 15%), and it binds too strongly in 21. That misses our mark of 10%."], "members": [{"member": "Al(100)", "r²SCAN+rVV10": -1.776, "PBEsol": -1.694, "RPBE": -1.258}, {"member": "fcc Co(100)", "note": "Its own record lists a doubt.", "RPBE": -2.052, "r²SCAN+rVV10": -2.702}, {"member": "Ni(100)", "RPBE": -2.402, "r²SCAN+rVV10": -3.066}, {"member": "Cu(100)", "r²SCAN+rVV10": -2.531, "PBEsol": -2.449, "RPBE": -1.76}, {"member": "Rh(100)", "note": "Its own record lists a doubt.", "PBEsol": -3.615, "r²SCAN+rVV10": -3.733, "RPBE": -2.889}, {"member": "Pd(100)", "note": "Its own record lists a doubt.", "PBEsol": -3.766, "r²SCAN+rVV10": -3.813, "RPBE": -2.995}, {"member": "Ag(100)", "r²SCAN+rVV10": -2.124, "PBEsol": -2.166, "RPBE": -1.4}, {"member": "Ir(100)", "r²SCAN+rVV10": -4.208, "PBEsol": -3.975, "RPBE": -3.261}, {"member": "Pt(100)", "note": "Its own record lists a doubt.", "r²SCAN+rVV10": -4.401, "PBEsol": -4.164, "RPBE": -3.443}, {"member": "Au(100)", "r²SCAN+rVV10": -3.11, "PBEsol": -3.034, "RPBE": -2.295}], "agreement": {"margin": 0.02, "all methods": {"on_each_member's_sign": {"agree": 10, "disagree": 0}, "on_each_pair's_order": {"agree": 44, "disagree": 1}}, "RPBE against r²SCAN+rVV10": {"on_each_member's_sign": {"agree": 10, "disagree": 0}, "on_each_pair's_order": {"agree": 44, "disagree": 1}, "mean_difference": 0.771, "mean_absolute_difference_as_percent_of_the_mean_size": 24.5, "mean_absolute_difference_in_changes_between_members_as_percent_of_their_mean_size": 15.2}, "PBEsol against r²SCAN+rVV10": {"on_each_member's_sign": {"agree": 8, "disagree": 0}, "on_each_pair's_order": {"agree": 28, "disagree": 0}, "mean_difference": 0.104, "mean_absolute_difference_as_percent_of_the_mean_size": 3.6, "mean_absolute_difference_in_changes_between_members_as_percent_of_their_mean_size": 9.0}}}]}